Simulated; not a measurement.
{"formula": "BaSr2Cu3O6", "space_group": "P4/mmm", "property": "plasma frequency and Fermi velocity", "method": {"name": "r²SCAN+U (U = 3 eV on Cu)", "program": "The DFT code and BoltzTraP2 26.3.1", "known_error": "In our tests on 28 metals, its plasma frequencies missed the measured ones by 13% in the median and were mostly too high, most of all in the magnets Fe and FeSn, at 1.7 and 2.6 times the measured."}, "notes": ["BoltzTraP2 interpolated the bands from 400 irreducible k-points. The sums over the Fermi surface are at 300 K, without spin–orbit coupling. The plasma frequency is Drude's, unscreened. All electrons are taken to have one mean free path λ, which isn't calculated. Correlations that make electrons heavier are left out.", "These figures depend on the U, and this method can leave a real Mott insulator metallic.", "These are the figures of the magnetic order that is given, and can change much with that order.", "The remaining notes are on the crystal's structure and ground state.", "r²SCAN+U can choose the wrong magnetic order, or give one to a crystal that really has none."], "caution": "Some of these results are doubtful; see the notes after them.", "structure": {"cell": {"a": 3.832, "c": 12.286}, "sites": [["Ba", "1a", 0, 0, 0], ["Sr", "2g", 0, 0, 0.3033], ["Cu", "1d", 0.5, 0.5, 0.5], ["Cu", "2h", 0.5, 0.5, 0.1691], ["O", "2h", 0.5, 0.5, 0.3556], ["O", "4i", 0, 0.5, 0.1591]], "relaxed_in": "r²SCAN+U (U = 3 eV on Cu)", "starting_structure": "a calculated one from the Alexandria database"}, "values": {"plasma_frequency_eV": 1.84, "rms_fermi_velocity_1e5_m_per_s": 2.07, "resistivity_times_mean_free_path_1e-16_ohm_m2": 40.6, "lowest_plasma_frequency_eV": 0.2, "highest_plasma_frequency_eV": 2.24, "resistivity_times_mean_free_path_along_best_axis_1e-16_ohm_m2": 27.3, "resistivity_times_mean_free_path_along_worst_axis_1e-16_ohm_m2": null, "spin_polarisation_of_current_percent": 36}, "ground_state": {"method": "r²SCAN+U", "program": "dft", "energy_above_hull_meV_per_atom": 121, "magnetic_order": "ferrimagnetic", "kind_of_order_is_decided_in_this_method": false}, "notes_on_the_results": {"notes": ["The plasma frequency is 2.24 eV in the ab plane and 0.20 along c, with a root mean square of 1.84.", "The resistivity times λ is 27.3 × 10⁻¹⁶ Ω m² in the ab plane and 1500 along c, with a harmonic mean of 40.6. A product of over 999 isn't given as a value, since it is only rough, and the k-mesh's noise can make it far too low.", "The mean plasma frequency is 1.52 eV for the majority spin and 1.03 eV for the minority spin, which add in squares. In these sums the two spins have 0.07 and 0.38 states per eV and atom, with root-mean-square velocities of 4.35 and 1.27 × 10⁵ m/s. With one relaxation time, the current's spin polarisation is 36%, in favour of the majority spin.", "A plasma frequency under 0.2 eV may be mostly the k-mesh's noise.", "The remaining notes are on the crystal's structure and ground state.", "The magnetic order is undecided, since the lowest states are too close to rank with confidence.", "The ground state's Fermi level lies about 0.5 eV below a gap of about 0.5 eV, with 2 holes between them for every 24 atoms.", "The crystal comes out as a metal with its U, which suits insulators: a U favours moments, and an order of charges or orbitals that would open a gap can be missed."]}, "run_times": {"this_property": ["r²SCAN+U single point with band energies, 8 runs (24 atoms, 256 k-points, spin-polarised): from 46 s (bands at 30 k-points) to 2.4 min (bands at 320 k-points) on 16 vCPUs, summing to 13 min.", "BoltzTraP2, band interpolation and Boltzmann transport, 4 runs (24 atoms, 16 bands): from 3 s (30 irreducible k-points) to 5 s (400 irreducible k-points) on 4 vCPUs (Intel Xeon), summing to 15 s.", "Together these used 3.5 vCPU-hours."]}}